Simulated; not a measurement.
{"formula": "EuCrTeO6", "space_group": "P-31c", "property": "lattice thermal conductivity", "of": {"temperature_K": 300}, "method": {"name": "the phonons' Boltzmann equation with three-phonon, four-phonon and isotope scattering but none by electrons or spins, and wave-like tunnelling between branches, on forces from r²SCAN", "program": "The DFT code, phono3py 4.13 and FourPhonon 1.3, with our own scripts for the force constants", "known_error": "In our test of r²SCAN near 300 K on 44 crystals that are bonded in three dimensions, it lay typically 13% above single crystals' measured values and 50% above polycrystals', and one in ten was off by a factor of 2. None of those was a metal or a magnet, or held hydrogen."}, "notes": ["The crystal is taken as perfectly ordered, and any mixing of its elements on one kind of site, as in a solid solution, would usually lower the conductivity, and greatly if their masses differ widely.", "The conductivity is a mean over directions, for the perfect lattice as it is at 0 K, whether or not that survives to this temperature.", "The force constants were fitted to the forces in 78 randomly displaced supercells, without the long-range forces of Born charges, which need a gap.", "The forces are those of the ferromagnetic state that was calculated, at 0 K. Heat that the spins carry is left out, and so is their scattering of phonons. That scattering would lower the lattice's part, above all where the spins are disordered.", "In r²SCAN the crystal has no gap, or one of under 0.1 eV. Heat that electrons carry, which is most of a good metal's, is left out, and so is their scattering of phonons. In our test, InAs, InSb and black phosphorus, whose calculated gaps are under 0.1 eV, came within 13% of their measured conductivities. Cu, TiC and θ-TaN came within 15% of the lattice's part in published calculations that have that scattering, but W was 4 times as high. Al was about 2 to 3.5 times as high as published even without it. TiN, HfN, TaC and NbC, which were checked for their high values, were 4 to 9 times as high as published lattice parts.", "The strongest bonds set the cubic forces' share, which says little of a loosely held atom.", "The carriers' medians are weighted by the heat that each mode carries, and that of the free path needn't be the product of the other two. These medians follow whichever modes still carry the heat, so more scattering can raise them.", "Branches are counted from the lowest at each wavevector.", "The phonons' mesh has 405 wavevectors, and a listed mode's share of the heat is that of all its equivalent wavevectors together. The modes nearest Γ also stand for the longer waves that the mesh misses, so their shares, and those of the lowest frequencies, depend on the mesh.", "Tunnelling between branches is in the conductivity, and is left out of the shares of the heat and of the medians.", "The heat capacity and the diffusivity too are the vibrations' alone.", "The supercells' electrons are smeared by 0.2 eV, which weakens any anomaly that comes from the Fermi surface.", "Wavevectors q are in the reciprocal axes of the conventional cell.", "The values leave out spin–orbit coupling.", "The remaining notes are on the crystal's structure and ground state.", "r²SCAN puts Eu's filled 4f levels too high, which narrows the gap of a compound of divalent Eu or closes it, and its volume can be 5% too small. It also binds trivalent Eu too weakly, by about 0.6 eV for each Eu atom beyond its usual error, in our test against measurement.", "Beside the open 4f shell of trivalent Ce, Eu or Yb, the gap in r²SCAN usually opens at the 4f levels, and was 4 to 8 times too narrow in our tests on five oxides.", "r²SCAN can choose the wrong magnetic order, or give one to a crystal that really has none."], "caution": "The crystal's structure or ground state is in some doubt; see the notes after the results.", "values": {"conductivity_W_per_m_K": 8.6, "conductivity_by_axis_W_per_m_K": {"a": 9.2, "b": 9.2, "c": 7.4}, "isotopically_pure_conductivity_W_per_m_K": 8.7, "conductivity_in_100_nm_grains_W_per_m_K": 5.9, "conductivity_by_axis_within_one_100_nm_grain_W_per_m_K": {"a": 6.4, "b": 6.4, "c": 4.8}, "frequency_below_which_heat_is_carried_in_100_nm_grains_cm-1": {"50%": 83, "90%": 305}, "percent_of_heat_by_the_lowest_three_branches_in_100_nm_grains": 48, "lattice_thermal_diffusivity_mm2_per_s": 3.6, "isochoric_heat_capacity_MJ_per_m3_K": 2.42, "heat_carriers": {"median_free_path_nm": 34, "median_speed_km_per_s": 2.6, "median_lifetime_ps": 12, "percent_of_heat_capacity_that_carries_half_the_heat": 1.8}, "frequency_below_which_heat_is_carried_cm-1": {"50%": 68, "90%": 200}, "percent_of_heat_by_frequency_cm-1": {"0 to 50": 22, "50 to 100": 51, "100 to 150": 10, "150 to 200": 7, "200 to 250": 2, "250 to 300": 1, "300 to 350": 4, "over 350": 3}, "percent_of_heat_by_branch": {"1": 18, "2": 18, "3": 23, "4": 8, "5": 7, "6": 3, "7 to 54": 22}, "modes_that_carry_the_most_heat": [{"branch": 3, "at": "q = (1/9, 0, 0)", "equivalent_wavevectors": 6, "frequency_cm-1": 53, "speed_km_per_s": 6.1, "lifetime_ps": 32, "percent_of_heat": 7.2}, {"branch": 3, "at": "q = (1/9, 0, 1/5)", "equivalent_wavevectors": 12, "frequency_cm-1": 63, "speed_km_per_s": 5.7, "lifetime_ps": 18, "percent_of_heat": 5.8}, {"branch": 1, "at": "q = (1/9, 0, 1/5)", "equivalent_wavevectors": 12, "frequency_cm-1": 31, "speed_km_per_s": 3.0, "lifetime_ps": 48, "percent_of_heat": 4.2}, {"branch": 3, "at": "q = (0, 0, 1/5)", "equivalent_wavevectors": 2, "frequency_cm-1": 33, "speed_km_per_s": 5.0, "lifetime_ps": 87, "percent_of_heat": 3.6}, {"branch": 2, "at": "q = (1/9, 0, 1/5)", "equivalent_wavevectors": 12, "frequency_cm-1": 34, "speed_km_per_s": 3.3, "lifetime_ps": 30, "percent_of_heat": 3.2}, {"branch": 2, "at": "q = (1/9, 0, 0)", "equivalent_wavevectors": 6, "frequency_cm-1": 31, "speed_km_per_s": 3.6, "lifetime_ps": 28, "percent_of_heat": 2.2}, {"branch": 5, "at": "q = (1/9, 0, 2/5)", "equivalent_wavevectors": 12, "frequency_cm-1": 82, "speed_km_per_s": 4.8, "lifetime_ps": 10, "percent_of_heat": 1.9}, {"branch": 1, "at": "q = (1/9, 0, 0)", "equivalent_wavevectors": 6, "frequency_cm-1": 22, "speed_km_per_s": 2.4, "lifetime_ps": 44, "percent_of_heat": 1.6}], "heat_capacity_weighted_anharmonic_linewidth_percent_of_frequency": 0.98, "cubic_forces_at_classical_thermal_displacements_percent_of_harmonic": 14, "four_phonon_percent_of_heat_carrying_phonons_scattering": 3, "tunnelling_percent_of_conductivity": 3}, "structure": {"cell": {"a": 5.128, "c": 10.121}, "sites": [["Eu", "2b", 0, 0, 0], ["Cr", "2c", "1/3", "2/3", 0.25], ["Te", "2d", "2/3", "1/3", 0.25], ["O", "12i", 0.0053, 0.3721, 0.6438]], "relaxed_in": "r²SCAN", "starting_structure": "a calculated one from the Materials Project"}, "ground_state": {"method": "r²SCAN", "program": "dft", "energy_above_hull_meV_per_atom": 0, "magnetic_order": "ferromagnetic", "kind_of_order_is_decided_in_this_method": false}, "notes_on_the_results": {"notes": ["The conductivity would be 3% higher without four-phonon scattering, and 1% higher in the relaxation-time approximation.", "Our own correction for the longest sound waves, which phono3py's mesh samples poorly, gives 11% of the conductivity.", "The grains' walls are taken to scatter every phonon. The conductivity in grains includes 0.26 W/(m K) of tunnelling, which was calculated again with the walls' scattering added to the modes' widths. The values by axis within one grain include tunnelling.", "By the fitted force constants, the lowest optical mode at Γ is 87 cm⁻¹, moving the atoms mostly perpendicular to c, with 47% of its kinetic energy on Te, 33% on O and 19% on Cr; and the lowest mode of the waves that double the cell, at M, is 49 cm⁻¹, moving the atoms mostly perpendicular to c, with 62% of its kinetic energy on Eu, 19% on Te and 13% on O. A mode can be low because its atoms are heavy, so these shares needn't show which atom is held most loosely.", "A separate calculation of its harmonic spectrum, by frozen waves, found no imaginary mode at its own wavevectors.", "The remaining notes are on the crystal's structure and ground state.", "Learned potentials relaxed some other structures of this formula and put them higher, and DFT didn't calculate them, so one may still be lower.", "Its Eu has a moment of about 6 μB, which marks it as trivalent, or nearly so. The real trivalent ion has no moment in its ground state, since its orbital moment, which is left out here, cancels its spin. r²SCAN also puts its one empty majority-spin 4f level at or just above the Fermi level, which closes any real gap or makes it far too narrow.", "The magnetic order is undecided, since the lowest states are too close to rank with confidence.", "A distortion to a lower symmetry strains the crystal by up to 0.3%, which is averaged out in the structure that is given."]}, "run_times": {"this_property": ["Drawing of randomly displaced supercells: 2 s on 4 vCPUs (AMD EPYC).", "r²SCAN single point, 82 runs (spin-polarised): from 67 s (54 atoms, 30 k-points) to 7.0 min (90 atoms, 36 k-points) on 16 vCPUs, summing to 4.0 h.", "phono3py and FourPhonon, phonon Boltzmann transport with three-phonon scattering and randomly sampled four-phonon processes, after a fit of force constants to given forces (18 atoms, 405 three-phonon q-points): 3.7 min on 16 vCPUs (AMD EPYC).", "Together these used 65 vCPU-hours."]}}